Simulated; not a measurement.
{"material": "amorphous Ta₇₇Ga₁₈Nb₅ oxide", "family": "optical oxide films and glasses", "design": {"base": "Ta", "second": "Nb", "second_percent": 5, "third": "Ga", "third_percent": 18, "fourth": null, "fourth_percent": 0}, "nominal_atomic_percent": {"Ga": 5.42, "Nb": 1.51, "O": 69.88, "Ta": 23.19}, "method": "One cell of this glass, which learned potentials quenched from the melt and DFT then relaxed. One cell's values scatter about the glass's. Springs kept the hot anions from pairing. So fast a quench leaves more disorder than a real glass has, and the composition may really crystallise or unmix. VASP then calculated the cells in r²SCAN+rVV10 at one k-point, without spin. A cell counts as relaxed if no force is over 0.15 eV/Å. A learned potential proposes how the ions follow a strain or a field, and directions in which it slides are pinned. That can leave one cell's modulus a fifth too high. The moduli are Voigt's averages, an upper bound. Neighbours are counted within 1.32 times the cation's usual distance to its three nearest anions, and their means are over the cations. The mean bond length averages each kind of bond's median. The formation energy is from the elements' crystals and molecules, whose runs had their own cutoff and k-meshes, with no correction. The electrons' responses are plain r²SCAN's. The spectrum is of independent electrons on a finer mesh, with the empty bands raised by HSE06's shift. Tauc's line is fitted where α is 30,000 to 200,000 per cm, and no gap is given where it ends well below the cells' lowest transitions. The index is at 633 nm, from ε∞ in a finite field, with that spectrum's dispersion.", "check_against_measurements": {"summary": "Against measurements on dense films and bulk glasses of oxides and oxynitrides, this method's mean error, and its root-mean-square error in a change, were: density 1% low and 5% (45 cases); Young's modulus 18% low and 21% (29 cases); index 1% high and 3% (34 cases); dielectric constant κ 3% low and 37% (76 cases); Tauc gap 13% low and 23% (31 cases, and 1 with no value). Over amorphous materials of all sorts, they were 1% high and 2% for 50 bond lengths, and 1% high and 13% for 53 coordination numbers. No formation energy or thermal conductivity was compared.", "properties": {"density": {"bar": "met", "least_change_taken_as_resolved": "12%"}, "Young's modulus": {"bar": "missed, with an error in a change of 21% (23% among films), against a bar of 11% and 64% for predicting no change", "least_change_taken_as_resolved": "26%"}, "refractive index": {"bar": "missed, with an error in a change of 4.1% among films, against a bar of 3.5% and 19% for predicting no change", "least_change_taken_as_resolved": "7%"}, "dielectric constant κ": {"bar": "missed, with an error in a change of 37% (45% among films), against a bar of 15% and 90% for predicting no change", "least_change_taken_as_resolved": "57%"}, "Tauc gap": {"bar": "missed, with an error in a change of 23%, against a bar of 9% and 39% for predicting no change", "least_change_taken_as_resolved": "26%"}, "mean bond length": {"bar": "missed, with an error in a change of 2.7% among films, against a bar of 2% and 22% for predicting no change", "least_change_taken_as_resolved": "4%"}, "mean coordination number": {"bar": "missed, with an error in a change of 13% (15% among films), against a bar of 10% and 69% for predicting no change", "least_change_taken_as_resolved": "17%"}}}, "atoms_in_the_cell": {"Ga": 5, "Nb": 1, "O": 70, "Ta": 24}, "density_g_per_cm3": 6.745, "youngs_modulus_gpa": 81.617, "mean_coordination": 5.333, "mean_bond_length_angstrom": 1.947, "formation_energy_ev_per_atom": -2.863, "bulk_modulus_gpa": 54.339, "shear_modulus_gpa": 32.655, "failures": [], "structure_from_the_learned_potential": {"cubic_cell_side_angstrom": 11.344, "positions_angstrom": {"Ga": [[10.964, 1.269, 8.6], [2.614, 5.876, 9.925], [9.773, 9.297, 2.991], [5.633, 2.11, 3.696], [3.491, 10.882, 7.6]], "Nb": [[7.289, 8.649, 0.272]], "O": [[4.64, 3.534, 9.099], [6.975, 5.214, 9.114], [6.014, 7.273, 7.273], [2.504, 5.342, 0.391], [2.981, 4.357, 4.179], [3.661, 7.462, 1.413], [8.837, 7.497, 11.266], [2.092, 4.174, 9.613], [4.098, 6.776, 9.371], [10.579, 5.819, 1.477], [1.917, 6.829, 3.03], [8.387, 9.457, 6.975], [9.278, 6.401, 8.168], [0.107, 3.444, 11.277], [10.947, 9.772, 5.277], [0.264, 4.613, 7.052], [3.842, 1.643, 3.594], [6.965, 2.177, 11.064], [5.523, 4.434, 0.053], [8.306, 0.895, 6.319], [11.035, 9.241, 10.719], [4.245, 6.999, 5.12], [4.602, 9.515, 8.015], [6.35, 5.132, 5.084], [7.136, 7.876, 9.562], [2.948, 3.774, 6.999], [8.192, 6.774, 5.321], [1.162, 4.47, 2.564], [1.306, 7.073, 9.631], [5.361, 9.008, 10.703], [10.609, 7.734, 3.398], [8.307, 10.053, 10.796], [1.879, 10.371, 8.45], [6.755, 0.772, 2.842], [2.837, 1.99, 10.529], [9.136, 3.108, 1.593], [3.361, 10.49, 1.995], [6.357, 3.206, 2.348], [8.121, 9.085, 2.042], [3.308, 3.498, 1.756], [9.963, 4.991, 9.926], [10.766, 0.003, 7.226], [5.838, 2.21, 5.514], [1.192, 6.102, 5.17], [7.906, 5.401, 2.769], [1.62, 0.689, 3.663], [10.732, 10.258, 1.792], [2.491, 9.175, 3.995], [0.008, 8.834, 7.987], [2.619, 9.29, 10.808], [0.992, 2.843, 4.838], [1.363, 2.006, 1.548], [8.111, 3.077, 4.549], [9.925, 2.759, 8.439], [5.826, 9.621, 1.626], [8.791, 0.527, 1.177], [10.254, 5.021, 4.302], [7.016, 2.667, 8.195], [8.059, 4.931, 0.062], [8.553, 10.269, 4.174], [2.013, 8.333, 6.478], [4.914, 5.546, 2.622], [6.393, 8.443, 4.234], [8.617, 4.248, 6.626], [10.715, 0.594, 10.286], [1.291, 1.837, 8.211], [2.56, 10.883, 5.964], [5.079, 10.689, 4.188], [6.434, 6.981, 0.861], [4.056, 1.157, 8.035]], "Ta": [[0.845, 9.913, 6.704], [3.943, 9.129, 0.796], [0.029, 6.053, 3.228], [3.139, 10.982, 3.862], [5.314, 8.061, 8.877], [6.314, 6.961, 5.467], [3.077, 5.469, 2.231], [9.949, 4.41, 0.473], [8.368, 6.343, 9.81], [10.002, 4.547, 7.916], [1.735, 4.283, 5.714], [9.259, 10.599, 6.025], [6.291, 3.586, 9.784], [2.093, 2.556, 3.188], [2.011, 3.276, 0.21], [2.945, 2.566, 8.591], [6.415, 5.227, 1.502], [1.094, 8.896, 9.615], [9.965, 10.723, 0.128], [6.663, 10.058, 3.297], [2.533, 7.551, 4.885], [7.451, 2.529, 6.357], [8.325, 4.966, 4.54], [7.644, 1.944, 1.436]]}}, "structure_relaxed_by_dft": {"cubic_cell_side_angstrom": 11.328, "positions_angstrom": {"Ga": [[10.963, 1.272, 8.595], [2.612, 5.865, 9.916], [9.768, 9.296, 3.012], [5.622, 2.112, 3.693], [3.48, 10.867, 7.592]], "Nb": [[7.271, 8.657, 0.262]], "O": [[4.637, 3.544, 9.106], [6.939, 5.256, 9.094], [6.021, 7.253, 7.261], [2.492, 5.321, 0.394], [2.981, 4.363, 4.156], [3.674, 7.433, 1.422], [8.823, 7.476, 11.261], [2.079, 4.157, 9.589], [4.094, 6.762, 9.355], [10.561, 5.816, 1.465], [1.909, 6.814, 3.016], [8.329, 9.44, 6.987], [9.296, 6.409, 8.148], [0.111, 3.44, 11.258], [10.906, 9.761, 5.268], [0.278, 4.599, 7.039], [3.827, 1.639, 3.587], [6.965, 2.193, 11.054], [5.475, 4.459, 0.06], [8.276, 0.902, 6.318], [10.996, 9.197, 10.726], [4.238, 6.986, 5.126], [4.594, 9.496, 7.99], [6.344, 5.107, 5.074], [7.136, 7.899, 9.551], [2.971, 3.797, 6.99], [8.196, 6.765, 5.309], [1.152, 4.45, 2.559], [1.282, 7.043, 9.609], [5.347, 9.006, 10.682], [10.588, 7.713, 3.407], [8.32, 10.039, 10.783], [1.865, 10.352, 8.439], [6.735, 0.773, 2.845], [2.851, 1.972, 10.499], [9.139, 3.102, 1.609], [3.378, 10.474, 1.991], [6.345, 3.211, 2.332], [8.122, 9.093, 2.04], [3.303, 3.485, 1.752], [9.933, 4.975, 9.906], [10.741, 0.001, 7.218], [5.807, 2.218, 5.516], [1.177, 6.092, 5.153], [7.916, 5.411, 2.752], [1.61, 0.673, 3.649], [10.751, 10.258, 1.819], [2.474, 9.158, 3.98], [11.317, 8.82, 7.974], [2.607, 9.256, 10.789], [1.009, 2.817, 4.849], [1.358, 1.99, 1.531], [8.089, 3.067, 4.53], [9.901, 2.752, 8.428], [5.829, 9.614, 1.607], [8.759, 0.505, 1.188], [10.254, 4.988, 4.3], [7.014, 2.709, 8.195], [8.022, 4.898, 0.04], [8.516, 10.26, 4.183], [2.007, 8.317, 6.479], [4.927, 5.536, 2.648], [6.376, 8.404, 4.194], [8.608, 4.254, 6.601], [10.734, 0.594, 10.289], [1.307, 1.827, 8.171], [2.547, 10.87, 5.948], [5.077, 10.675, 4.202], [6.436, 6.986, 0.869], [4.075, 1.162, 8.004]], "Ta": [[0.839, 9.903, 6.686], [3.936, 9.107, 0.787], [0.036, 6.038, 3.22], [3.141, 10.961, 3.859], [5.311, 8.049, 8.859], [6.303, 6.943, 5.455], [3.091, 5.458, 2.239], [9.936, 4.4, 0.467], [8.36, 6.354, 9.782], [9.994, 4.545, 7.901], [1.739, 4.279, 5.705], [9.22, 10.583, 6.045], [6.296, 3.612, 9.792], [2.075, 2.543, 3.176], [2.02, 3.267, 0.198], [2.96, 2.571, 8.566], [6.413, 5.226, 1.5], [1.067, 8.868, 9.6], [9.977, 10.711, 0.153], [6.662, 10.04, 3.292], [2.523, 7.537, 4.879], [7.428, 2.544, 6.349], [8.327, 4.963, 4.527], [7.64, 1.945, 1.447]]}}, "run_times": ["melt and quench on the learned potential PET-MAD-S 1.6 (with VASP's single points, to correct its pressure), 6 runs (99 to 100 atoms): 6,770 to 7,978 s each on 4 vCPUs (AMD EPYC).", "r²SCAN+rVV10 relaxation in VASP, 6 runs (99 to 100 atoms): 528 to 2,370 s each on 16 vCPUs (AMD EPYC, Intel Xeon).", "r²SCAN response to a field in VASP, 4 runs (99 to 100 atoms): 1,554 to 4,529 s each on 16 vCPUs (AMD EPYC).", "r²SCAN response to a field in VASP (again, by damped steps, as the Born charges had missed their sum rule) (100 atoms): 4,582 s on 16 vCPUs (AMD EPYC).", "r²SCAN+rVV10 force constants in VASP, 4 runs (99 to 100 atoms): 988 to 1,763 s each on 16 vCPUs (AMD EPYC, Intel Xeon).", "r²SCAN+rVV10 elastic constants in VASP, 6 runs (99 to 100 atoms): 1,269 to 2,173 s each on 16 vCPUs (AMD EPYC).", "HSE06 levels in VASP, 4 runs (99 to 100 atoms): 153 to 599 s each on 16 vCPUs (AMD EPYC, Intel Xeon).", "r²SCAN optical spectrum in VASP, 4 runs (99 to 100 atoms): 547 to 1,072 s each on 16 vCPUs (AMD EPYC, Intel Xeon)."]}